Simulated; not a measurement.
{"formula": "Y4Sn2N", "space_group": "I4/mmm", "property": "orbital make-up of the electronic states", "method": {"name": "r²SCAN, with Löwdin's projections of the states", "program": "our DFT code", "known_error": "In our tests on 61 crystals, our DFT code and VASP agreed within 0.05 eV on a centre and 1 point on a share nine times in ten, but another choice of orbitals often changes a share by 10 to 60% of itself, and typically moves a centre by 0.1 eV, or by 0.3 for an early metal's d and 0.7 for a metal's p."}, "notes": ["Our DFT code projects the states on free atoms' orbitals, made orthogonal by Löwdin's method, and our own script averages over energy, so counts and shares are approximate.", "A shell's centre is the mean energy of the middle 80% of its filled states, over all its element's atoms, and its marks are the means around their 10% and 90% points. Its count includes its share of the bonds, so a formally empty shell has one too.", "What a shell has below the lowest energy that is counted, as in the 2s bands of N, O and F, is left out, so its count can be short.", "Energies are from the Fermi level, and states are counted down to −12 eV, or −17 for Sn 5s. A shell may have gaps between its marks, so its centre is a mean and needn't be a level. Weight in a distant band can pull a mark far out, and the centre too.", "Densities of states are of both spins, and are converged to about 5%, except beside narrow peaks and in dips. Those at the Fermi level are averaged over about 0.1 eV, so beside a steep edge they take in its tail.", "The rest of the states lies in shells that aren't named, such as most elements' outer s, or in no orbital, as between the atoms. Most metals' empty p shells aren't projected on, so their neighbours' counts and shares take in part of that weight.", "The d shell of Y is wide enough to take in part of the neighbours' states, so its weight in the filled states and at the Fermi level can be too high.", "These states are calculated without spin–orbit coupling, which would split Sn 5p."], "caution": "The crystal's structure or ground state is in some doubt; see the notes after the results.", "values": {"filled_shells": {"Y 4d": {"electrons_per_atom": 1.8, "centre_eV": -2.62, "lower_mark_eV": -6.2, "upper_mark_eV": -0.5}, "Sn 5s": {"electrons_per_atom": 1.4, "centre_eV": -7.71, "lower_mark_eV": -8.2, "upper_mark_eV": -6.4}, "Sn 5p": {"electrons_per_atom": 3.3, "centre_eV": -2.26, "lower_mark_eV": -3.5, "upper_mark_eV": -1.4}, "N 2p": {"electrons_per_atom": 4.1, "centre_eV": -4.06, "lower_mark_eV": -5.0, "upper_mark_eV": -2.9}}, "states_at_the_fermi_level_per_eV_per_atom": 0.75, "mean_states_per_eV_per_atom_in_ranges_from_the_fermi_level": {"−1.5 to 0 eV": 0.22, "−0.3 to 0 eV": 0.44, "0 to 0.3 eV": 0.88, "0 to 1.5 eV": 0.77}, "shares_at_the_fermi_level_percent": {"Y 4d": 88, "Sn 5p": 5, "N 2p": 1, "the rest": 5}, "states_at_the_fermi_level_per_eV_per_atom_of_its_element": {"Y 4d": 1.17, "Sn 5s": 0.008, "Sn 5p": 0.14, "N 2p": 0.074}}, "structure": {"cell": {"a": 4.681, "c": 16.052}, "sites": [["Y", "4c", 0, 0.5, 0], ["Y", "4e", 0, 0, 0.1617], ["Sn", "4e", 0, 0, 0.3582], ["N", "2a", 0, 0, 0]], "relaxed_in": "r²SCAN", "starting_structure": "a calculated one from the Alexandria database"}, "ground_state": {"method": "r²SCAN", "program": "our DFT code", "energy_above_hull_meV_per_atom": 40, "magnetic_order": "ferromagnetic", "kind_of_order_is_decided_in_this_method": false}, "notes_on_the_results": {"notes": ["Within 1.5 eV of the Fermi level the density of states, per eV and atom and averaged over about 0.1 eV, is highest (1.14) at the upper end of that range. Within 1.5 eV of the Fermi level it is lowest (0.028) at −0.55 eV.", "The remaining notes are on the crystal's structure and ground state.", "The magnetic order is undecided, since the lowest states are too close to rank with confidence. DFT often gives a metal weak moments that the real one lacks, so this one's may not be real."]}, "run_times": {"this_property": ["Our DFT code, r²SCAN single point with density of states, 2 runs (7 atoms, 15×15×15 k-mesh for the density of states, spin-polarised): 30 s (8×8×8 k-mesh) and 56 s (12×12×12 k-mesh) on 16 vCPUs (AMD EPYC)."]}}